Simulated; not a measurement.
{"formula": "RuP4", "space_group": "P-1", "property": "relaxed structure and ground state", "method": {"name": "AM05", "program": "VASP 6.6.1", "in_general": "The crystal is relaxed with density functional theory in VASP, a plane-wave PAW code, using AM05, a GGA functional, with spin. DFT starts from a learned potential's guess (PET-MAD or PET-OMat) where that lies near the starting structure, and from the starting structure too where the guess goes far. A few collinear magnetic orders are tried wherever a moment survives, and the relaxation keeps the starting symmetry unless such an order lowers it. All this is at 0 K, for perfectly ordered crystals, without zero-point energy, spin–orbit coupling, a Hubbard U or long-range dispersion forces. VASP gives the energies, forces and stresses, and our own optimiser moves the atoms and the cell, with the stress corrected for the finite cutoff."}, "values": {"volume_Å3_per_atom": 15.24, "density_g_per_cm3": 4.9, "formation_energy_eV_per_atom": -0.523, "band_gap_eV": 1.06, "least_direct_gap_eV": 1.26, "magnetic_order": "none"}, "structure": {"cell": {"a": 4.687, "b": 7.12, "c": 7.493, "alpha": 111.26, "beta": 90.36, "gamma": 100.37}, "sites": [["Ru", "1a", 0, 0, 0], ["Ru", "2i", 0.0592, 0.6269, 0.3281], ["P", "2i", 0.1747, 0.162, 0.7858], ["P", "2i", 0.2027, 0.7034, 0.8747], ["P", "2i", 0.2708, 0.4277, 0.4522], ["P", "2i", 0.34, 0.9129, 0.5621], ["P", "2i", 0.3908, 0.1676, 0.2304], ["P", "2i", 0.4009, 0.6319, 0.1002]], "relaxed_in": "AM05", "starting_structure": "a measured one from the Crystallography Open Database", "before_relaxation": {"space_group": "P-1", "cell": {"a": 4.713, "b": 7.145, "c": 7.519, "alpha": 111.08, "beta": 90.35, "gamma": 100.48}, "sites": [["Ru", "1a", 0, 0, 0], ["Ru", "2i", 0.0583, 0.6206, 0.3286], ["P", "2i", 0.178, 0.1622, 0.7852], ["P", "2i", 0.2048, 0.7039, 0.8751], ["P", "2i", 0.2729, 0.4271, 0.4511], ["P", "2i", 0.3405, 0.9144, 0.563], ["P", "2i", 0.3914, 0.1679, 0.2315], ["P", "2i", 0.4021, 0.6317, 0.099]]}}, "measured": ["Measured at an unlisted temperature: a = 4.713 Å, b = 7.145 Å, c = 7.519 Å, α = 111.08°, β = 90.35° and γ = 100.48° (Braun and Jeitschko, Zeitschrift für anorganische und allgemeine Chemie 445, 157, 1978; COD 1534314). The relaxed volume is 1.3% smaller. In the measured cell, the relaxed fractional coordinates put every atom within 0.05 Å of its measured place."], "notes_on_the_results": {"notes": ["Relaxed RuP₄: space group P-1, 15 atoms in the primitive cell, 15.24 Å³ per atom, 4.90 g/cm³", "Neighbours: Ru1 and Ru2 have 6 P at 2.30 to 2.39 Å [RuP₆ octahedron, angles 77 to 100°]. P1, P2 and P3 have 2 P at 2.16 to 2.24 Å and 2 Ru at 2.30 to 2.39 Å. P4, P5 and P6 have 3 P at 2.16 to 2.29 Å and 1 Ru at 2.32 to 2.35 Å. The shortest Ru–Ru distance is 3.64 Å.", "Formation energy: −0.523 eV per atom, from hcp Ru (space group P6_3/mmc) and black P (space group Cmce; measured enthalpies usually start from red P or else from white P, which lies higher).", "Magnetism: no moments survive from a start with parallel spins.", "Band gap (AM05): 1.06 eV, indirect, from a point near k = (−0.25, 0.38, 0.27) to a point near k = (−0.19, 0.06, 0.38). At their nearest, the two edges' k-points lie 0.29 Å⁻¹ apart. The least direct gap is 1.26 eV, at a point near k = (−0.22, 0.33, 0.2). Here k is in the reciprocal axes of the conventional cell."]}, "run_times": {"this_calculation": ["VASP, AM05 single point, 2 runs (15 atoms): 38 s (24 k-points, spin-polarised, light settings) and 71 s (96 k-points) on 32 vCPUs (AMD EPYC).", "The learned potential PET-OMat, finite-difference Hessian to precondition DFT's relaxation, 2 runs (15 atoms): 12 to 15 s each on 4 vCPUs (AMD EPYC).", "VASP, AM05 relaxation, 2 runs (15 atoms): 2.1 min (96 k-points, 3 steps) and 2.8 min (24 k-points, 5 steps) on 32 vCPUs.", "VASP, AM05 single point with band energies (15 atoms, 45 k-points, bands at 285 k-points): 2.8 min on 32 vCPUs (AMD EPYC).", "Together these used 5.1 vCPU-hours."]}}